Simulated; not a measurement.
{"formula": "Cs2YGaCl6", "space_group": "P2_1/c", "property": "electric field gradients and quadrupole couplings", "method": {"name": "r²SCAN+rVV10", "program": "dft", "known_error": "In our tests on 74 crystals, 83 quadrupole couplings of various elements lay typically 10% from the measured ones, and within 25% four times in five, though small ones can be far off."}, "notes": ["The gradients are for atoms at rest. Vzz is the tensor's principal value of largest size. A coupling is the size of eQVzz/h, for the isotope's tabulated quadrupole moment Q (Stone, IAEA, INDC(NDS)-0833, 2021). A site's number counts its element's sites in the structure's order.", "The remaining notes are on the crystal's structure and ground state.", "The gap of a halide in r²SCAN+rVV10 is typically 25 to 35% too narrow, by our tests."], "caution": "Some of these results are doubtful; see the notes after them.", "structure": {"cell": {"a": 7.736, "b": 7.664, "c": 13.377, "beta": 124.92}, "sites": [["Cs", "4e", 0.2564, 0.0299, 0.7511], ["Y", "2a", 0, 0, 0], ["Ga", "2d", 0.5, 0, 0.5], ["Cl", "4e", 0.1902, -0.0031, 0.2375], ["Cl", "4e", 0.221, 0.7256, 0.0198], ["Cl", "4e", 0.2963, 0.2043, 0.0266]], "relaxed_in": "r²SCAN+rVV10", "starting_structure": "a calculated one from the Alexandria database"}, "values": {"sites": {"Cs": {"Vzz_1e21_V_per_m2": 2.94, "asymmetry": 0.57, "isotope": "133Cs", "quadrupole_coupling_size_MHz": 0.244, "highest_NQR_line_MHz": 0.051}, "Y": {"Vzz_1e21_V_per_m2": 0.33, "asymmetry": 0.85}, "Ga": {"Vzz_1e21_V_per_m2": 0.23, "asymmetry": 0.68, "isotope": "69Ga", "quadrupole_coupling_size_MHz": 0.935, "highest_NQR_line_MHz": 0.502}, "Cl1": {"Vzz_1e21_V_per_m2": 4.34, "asymmetry": 0.05, "Vzz_axis": "along its bonds to Ga and Y", "isotope": "35Cl", "quadrupole_coupling_size_MHz": 8.58, "highest_NQR_line_MHz": 4.29}, "Cl2": {"Vzz_1e21_V_per_m2": 4.36, "asymmetry": 0.09, "Vzz_axis": "towards a neighbouring Y", "isotope": "35Cl", "quadrupole_coupling_size_MHz": 8.61, "highest_NQR_line_MHz": 4.31}, "Cl3": {"Vzz_1e21_V_per_m2": 4.36, "asymmetry": 0.13, "Vzz_axis": "along its bonds to Ga and Y", "isotope": "35Cl", "quadrupole_coupling_size_MHz": 8.61, "highest_NQR_line_MHz": 4.32}}}, "ground_state": {"method": "r²SCAN+rVV10", "program": "dft", "energy_above_hull_meV_per_atom": 62, "magnetic_order": "none"}, "notes_on_the_results": {"notes": ["By Löwdin's projections, Cl1's p orbital along the axis of Vzz holds 1.75 electrons, and the two across it 1.85 each on average; Cl2's p orbital along the axis of Vzz holds 1.75 electrons, and the two across it 1.85 each on average; Cl3's p orbital along the axis of Vzz holds 1.75 electrons, and the two across it 1.85 each on average. These counts move charge from anions to cations, so they compare only between sites with like neighbours, and to about 0.03 electron. In our tests an imbalance of under 0.2 electron followed the gradient poorly.", "Where the asymmetry is near 1, Vzz's sign and axis say little."]}, "run_times": {"this_property": ["r²SCAN+rVV10 single point with electric field gradients (20 atoms, 75 k-points): 20 s on 16 vCPUs (Intel Xeon).", "r²SCAN+rVV10 single point (20 atoms, 75 k-points): 24 s on 16 vCPUs (Intel Xeon).", "Together these used 12 vCPU-minutes."]}}